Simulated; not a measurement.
{"formula": "C12H14CoLiN10O2", "space_group": "C2/c", "property": "refractive index and optical absorption", "method": {"name": "r²SCAN+rVV10 by independent particles, moved to HSE06's gap, without excitons, local fields, phonons or spin–orbit coupling", "program": "dft"}, "notes": ["Local fields would lower the index and the absorption most for light polarised perpendicular to its chains.", "The onsets share the error of HSE06's gap. In our tests on eight compounds of Cr, Fe, Co or Ni without moments, HSE06's gap was always wider than the measured one, by 0.5 to 2.3 eV, about as much as it lay above plain r²SCAN's.", "Coordinates of k are in the reciprocal axes of the conventional cell.", "The remaining notes are on the crystal's structure and ground state.", "The gap in r²SCAN+rVV10 is typically 20 to 30% too narrow, by our tests."], "caution": "Some of these results are doubtful; see the notes after them.", "values": {"refractive_index_at_long_wavelengths": 1.62, "electronic_permittivity": 2.62, "refractive_index_at_589_nm": 1.64, "refractive_index_at_589_nm_by_polarisation": {"along b": 1.55, "at 55° from c": 1.67, "at 31° from a": 1.7}, "birefringence_at_long_wavelengths": 0.144, "birefringence_at_589_nm": 0.152, "abbe_number": 43, "onset_of_direct_absorption_at_1_per_μm_eV": 6.22, "onset_above_band_gap_eV": 0.14, "onset_of_direct_absorption_at_10_per_μm_eV": 6.69, "direct_absorption_at_589_nm_per_μm": 0, "efficiency_of_an_ideal_solar_cell_0.5_μm_thick_by_direct_absorption_percent": 0.0}, "structure": {"cell": {"a": 15.427, "b": 7.603, "c": 16.709, "beta": 113.52}, "sites": [["Li", "4e", 0, 0.3596, 0.25], ["Co", "4a", 0, 0, 0], ["C", "8f", 0.0094, 0.1479, 0.0924], ["C", "8f", 0.0194, 0.1871, 0.9366], ["C", "8f", 0.1308, 0.033, 0.5493], ["C", "8f", 0.1555, 0.4731, 0.5825], ["C", "8f", 0.189, 0.0348, 0.3482], ["C", "8f", 0.2273, 0.0534, 0.2881], ["O", "8f", 0.106, 0.4777, 0.7948], ["N", "8f", 0.0136, 0.2326, 0.1517], ["N", "8f", 0.0342, 0.3004, 0.8972], ["N", "8f", 0.1763, 0.4521, 0.6671], ["N", "8f", 0.2126, 0.048, 0.5777], ["N", "8f", 0.2365, 0.4824, 0.5722], ["H", "8f", 0.0813, 0.4004, 0.8283], ["H", "8f", 0.0861, 0.4817, 0.5311], ["H", "8f", 0.1167, 0.0334, 0.3416], ["H", "8f", 0.1294, 0.4443, 0.6968], ["H", "8f", 0.1671, 0.4829, 0.3382], ["H", "8f", 0.1948, 0.0694, 0.2185], ["H", "8f", 0.2431, 0.4884, 0.5136]], "relaxed_in": "r²SCAN+rVV10", "starting_structure": "a measured one from the Crystallography Open Database"}, "ground_state": {"method": "r²SCAN+rVV10", "program": "dft", "energy_above_hull_meV_per_atom": 202, "magnetic_order": "none"}, "notes_on_the_results": {"notes": ["The shift to HSE06's gap, of 1.41 eV, is probably set by d or f levels. It would then be false for the other transitions, and this spectrum far from the real one.", "Every transition is moved up by 1.41 eV, which makes the least direct gap 6.11 eV, as in HSE06. The band gap in HSE06 is 6.07 eV, and without phonons nothing is absorbed between the two.", "The transition across r²SCAN+rVV10's least direct gap, at the zone-boundary point k = (1, 0, 0), is forbidden or nearly so: its Kane energy 2|p|²/m is under 0.01 eV. The first transition at that point whose mean Kane energy is 1 eV or more lies 0.58 eV higher.", "Some polarisation reaches 1 per μm at 6.18 eV, and at 6.29 eV all of them do, a spread of 0.10 eV. The first polarisation lies at 51° from a and the last along b, 90° apart.", "Up to 13 eV, the mean ε₂, smoothed by 0.1 eV, has 6 peaks, of which the lowest in energy and the most prominent are 2.3 at 6.8 eV, 3.1 at 7.3 eV, 5.8 at 8.7 eV and 3.4 at 9.9 eV.", "If this gap lies between the filled and the empty d levels of Co, HSE06 may overstate it, since in pyrite it sets such levels over 1 eV farther apart than GW does (Zhang and Jiang, 2021, Front. Chem. 9, 747972). The onsets would then be too high, and the index too low."], "on_the_method": {"known_error": "In our test on pyrite, in which so large a shift was set by d levels, this method put the edge of absorption over 1 eV too high."}}, "run_times": {"this_property": ["HSE06 single point with band energies (80 atoms, 9 k-points, bands at 5 k-points): 45 s on 32 vCPUs (AMD EPYC).", "r²SCAN+rVV10 single point with independent-particle optics (80 atoms, 24 k-points, 12-point k-mesh for the optics, 361 bands, k·p interpolation between the k-points): 71 s on 16 vCPUs (AMD EPYC).", "r²SCAN+rVV10 single point with independent-particle optics (80 atoms, 24 k-points, 1 k-point for the optics, 146 empty bands): 58 s on 16 vCPUs (AMD EPYC).", "Together these used 58 vCPU-minutes."]}}